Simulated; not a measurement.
{"formula": "W", "space_group": "Pm-3n", "property": "vacancy", "of": {"defect": "W vacancy", "site": ["W", "6c", 0.25, 0, 0.5], "charge": 0}, "method": {"name": "r²SCAN supercell, relaxed in a fixed cell", "program": "dft", "known_error": "In 25 pure metals the vacancy's energy was 0.3 eV from the measured one on average and up to 1.1 eV off; no alloy or metallic compound was checked, and of magnetic compounds only two oxides, whose O vacancies were 0.3 and 0.9 eV too high."}, "notes": ["It is in a supercell of 64 atoms that repeats every 10.1 Å.", "An element's sites are numbered in the order in which the structure lists them.", "The values leave out spin–orbit coupling.", "The remaining notes are on the crystal's structure and ground state.", "A real form can lie above another if it is made at high pressure or temperature. DFT can also misrank two forms, as r²SCAN puts rutile above anatase, and hcp Co above bcc."], "structure": {"cell": {"a": 5.054}, "sites": [["W", "2a", 0, 0, 0], ["W", "6c", 0.25, 0, 0.5]], "relaxed_in": "r²SCAN", "starting_structure": "a calculated one from the Open Quantum Materials Database"}, "values": {"formation_energy_with_its_atom_put_in_its_element_eV": 3.76, "the_same_with_no_atom_moved_eV": 4.09, "formation_energy_with_its_atom_put_in_this_form_of_it_eV": 3.87, "element_as": "bcc W (space group Im-3m)", "change_of_net_moment_muB": 0.0}, "measured": ["Measured on W (Im-3m): vacancy formation energy 4 eV (positron annihilation).", "Measured on W (Im-3m): vacancy formation energy 3.7 eV (quenched-in residual resistivity).", "Measured on W (bcc, Im-3m): vacancy formation energy 3.6 eV (quenching)."], "ground_state": {"method": "r²SCAN", "program": "dft", "energy_above_hull_meV_per_atom": 111, "magnetic_order": "none"}, "notes_on_the_results": {"notes": ["Of the sites that DFT relaxed, the cheapest is W2.", "Relaxing moves the nearest atoms: 6 W by 0.08 Å inwards on average.", "A learned potential (PET-OMat) gave DFT its first guesses, and found no other low minimum by pushing the atoms around this vacancy. Also relaxed: W1, 0.41 eV higher (its largest move is W's 0.05 Å).", "The remaining notes are on the crystal's structure and ground state.", "The crystal lies 111 meV per atom above another structure of this formula, a measured one (COD 9006486) in space group Im-3m."]}, "run_times": {"this_property": ["The learned potential PET-OMat, relaxations of a supercell with a vacancy (63 atoms, 2 defect positions): 32 s on 16 vCPUs (Intel Xeon).", "r²SCAN relaxation in a fixed cell, 3 runs (3×3×3 k-mesh): from 82 s (63 atoms, 3 steps) to 5.4 min (63 atoms, 5 steps) on 16 vCPUs, summing to 11 min.", "r²SCAN single point, 7 runs (63 atoms): from 29 s (3×3×3 k-mesh) to 5.8 min (3×3×3 k-mesh, spin-polarised) on 16 vCPUs, summing to 19 min.", "r²SCAN single point, 2 runs (8 atoms): 4 s (6×6×6 k-mesh) and 7 s (1,024 k-points) on 4 vCPUs (AMD EPYC).", "Together these used 8.2 vCPU-hours.", "Its runs, timed or not, include those on the perfect crystal, but not any shared ones behind its element's energy."]}}